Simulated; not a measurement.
{"capacitor": "A film of wurtzite Al₀.₆₇Sc₀.₃₃N (0001), 8 cation planes thick, at the polar bulk's lattice, between Ta(111) electrodes", "model": "It's a periodic stack at 0 K, which starts as one domain with abrupt, coherent interfaces, though the search may move their outermost anions. One slab of the electrode joins the film's top to the next image's bottom, which shorts the capacitor. The cell's area is 82.9 Å², each plane has 9 of the film's cations, and the electrodes are strained onto it. The alloy is one ordered arrangement, with the same composition in every layer, and its rarer cations in zigzag chains of neighbours across the film, so its gap can differ from a random alloy's. Unless a change is named, the film starts stoichiometric, in whole bilayers. Polarisation is counted from the flat, layered form's, so it points to the metal-polar face.", "method": "Plane-wave PAW DFT in VASP 6.6.1 at 520 eV, with 2 irreducible k-points, Gaussian smearing of 0.15 eV and no spin. For each face the learned potential PET-MAD proposed structures, from a basin-hopping search of the registry and the outermost atoms' places, at one orientation of the electrode. Where it found several low ones, they were ranked by three DFT steps each, in a film of 6 cation planes whose middle was held as in the bulk. The whole stack's atoms and its third cell vector were then relaxed in r²SCAN+rVV10, with PET-MAD proposing the steps. Every other method is a single point on that structure. A barrier is the distance from the Fermi level to the film's band edge, extrapolated to its outermost cations along the straight line of the electrostatic potential at its middle's atoms, whose slope is the field. In a polar (001) fluorite that line is fitted with a tail from each face, which falls to 31% a plane, so its field is the one that the middle would have without the faces' distortions. r²SCAN+rVV10's edges are those of a crystal that repeats the film's middle, on a Γ-centred mesh and without spin–orbit coupling. Each other method's edges are those, moved by its difference from r²SCAN+rVV10 in the bulk. r²SCAN+rVV10, PBEsol, LDA and RPBE, whose gaps are too small, are each self-consistent in the whole stack, as is TASK, whose gap is wider. The values with HSE06's edges keep r²SCAN+rVV10's potential and Fermi level in the stack. The polarisation is the Berry phase of the crystal that repeats the middle, and the displacement field adds the electrons' response to the film's field, by PBEsol's optical permittivity. A layer's offset is null where it lacks a fifth or more of the bulk's anions. A contact is a pair within 1.2 times the sum of its covalent radii, and isn't a bond where anions lie between two metals.", "known_errors": "These ideal interfaces miss our marks against measured ones, which are rough, oxidised and full of defects. Our 52 barriers with HSE06's edges are a mean of 0.6 eV (28%) off, counting three that we couldn't calculate as wholly wrong, and their changes between electrodes 0.47 eV (94%), with 71% of signs right. In GaN the Fermi level always came out too near the valence band, by up to 1.2 eV. In our own tests, HSE06 in the whole stack differed from its edges alone by a mean of 0.15 eV, and by up to 0.7 (25%). An electrode twice as thick moved two stacks' barriers by up to 0.07 eV (3%), and Quantum ESPRESSO matched VASP's PBEsol barriers to a mean of 0.01 eV (under 1%). The barriers' changes on switching also miss our mark. Eight are a mean of 0.7 eV (130%) from measured ones, which is worse than guessing no change. SrRuO₃'s screening length on BaTiO₃ is 2.1 and 3.4 times two measured ones. An electrode twice as thick moved two stacks' changes by 0.05 eV (14 and 10%). Faces of nearly the same energy can have very different barriers, and the search can miss a lower one. Between HfO₂, Hf₀.₅Zr₀.₅O₂ and ZrO₂ on one electrode, beyond the usual shift between those films, 30% of the barriers differed by over 0.25 eV (14% of their mean), and the worst by 2.5 eV, which can reverse the change on switching. So such a difference may come from the face that was found, and not from the film or electrode.", "numerical_checks": "The relaxation took 18 DFT points, and left a largest force of 0.029 eV/Å. A single point with spin ended with no moment over 0.05 µB. A finer k-mesh moves PBEsol's barriers by up to 0.006 eV (0.2% of its gap), and the voltage across the film from -0.435 to -0.427 V (by 2%).", "doubts": ["The electrode is strained by up to 5.3%.", "Some of these results are doubtful; see the notes after them."], "the_film's_bulk": {"lattice": "stress-free", "atoms_in_its_cell": 12, "that_cell's_r²SCAN+rVV10_edges_A": [5.636, 5.657, 4.96], "angles_deg": [90.0, 90.0, 119.9], "gaps_eV": {"r²SCAN+rVV10": 3.28, "PBEsol": 2.8, "LDA": 2.75, "RPBE": 2.94, "TASK": 3.93, "HSE06": 4.2}, "the_polar_phase's_r²SCAN+rVV10_polarisation_across_the_film_uC_per_cm2": 106.3, "its_PBEsol_optical_permittivity": 5.7}, "the_electrodes": {"crystal": "bcc Ta", "face": "Ta(111)", "r²SCAN+rVV10_bulk_a_b_c_A": [3.295, 3.295, 3.295], "principal_strains_to_fit_the_film_percent": [5.3, 4.8], "atomic_planes": 9, "atoms_in_its_first_plane": {"Ta": 4}}, "on_switching": {"about": "The downward state is the upward one inverted. Each polarity has its own lowest interfaces, so these include any change in their bonding or registry, which a real electrode may not follow. The effective screening length is ε₀ times the barrier's change over the displacement field's, and is negative where that bonding outweighs the imperfect screening.", "either_electrode": {"electron_barrier_with_the_polarisation_pointing_away_less_towards_it_eV": {"r²SCAN+rVV10": 0.47, "PBEsol": 0.44, "LDA": 0.45, "RPBE": 0.44, "TASK": 0.5, "the_methods_agree_in_sign": "yes", "PBEsol_on_a_finer_k-mesh": 0.43}, "r²SCAN+rVV10_effective_screening_length_A": 0.02}}, "polarised_upwards": {"outcome": "It stays polar, with 97% of the bulk's polarisation across its middle.", "between_the_outermost_cation_planes_A": 17.34, "barriers_at_the_bottom_and_top_eV": {"HSE06's edges on r²SCAN+rVV10's line-up": {"for_electrons": [1.4, 0.94], "for_holes": [2.64, 3.11]}, "r²SCAN+rVV10": {"for_electrons": [1.06, 0.6], "for_holes": [2.07, 2.54]}, "PBEsol": {"for_electrons": [0.83, 0.39], "for_holes": [1.82, 2.26]}, "LDA": {"for_electrons": [0.79, 0.34], "for_holes": [1.81, 2.26]}, "RPBE": {"for_electrons": [0.92, 0.48], "for_holes": [1.87, 2.31]}, "TASK": {"for_electrons": [1.39, 0.89], "for_holes": [2.39, 2.89]}, "PBEsol_on_a_finer_k-mesh": {"for_electrons": [0.82, 0.4], "for_holes": [1.82, 2.25]}}, "upward_field_in_the_film_MV_per_cm": {"r²SCAN+rVV10": -2.7, "PBEsol": -2.5, "LDA": -2.6, "RPBE": -2.6, "TASK": -2.9}, "r²SCAN+rVV10_in_the_middle": {"upward_polarisation_of_its_structure_at_no_field_uC_per_cm2": 102.9, "upward_displacement_field_uC_per_cm2": 101.5, "strain_across_the_film_percent": -0.3}, "r²SCAN+rVV10_cation_planes_from_the_bottom": {"height_A": [0.0, 2.46, 4.93, 7.4, 9.87, 12.35, 14.83, 17.34], "cations'_offset_above_their_layer's_anions_A": [0.48, 0.48, 0.48, 0.48, 0.49, 0.49, 0.49, 0.24], "that_offset_in_the_bulk_A": [0.5, 0.5, 0.5, 0.5, 0.5, 0.5, 0.5, 0.5], "states_at_the_Fermi_level_per_eV_and_cation": [0.035, 0.0037, 0.00067, 0.00014, 0.00041, 0.0019, 0.012, 0.074], "cations'_mean_Bader_charge_e": [2.2, 2.22, 2.23, 2.23, 2.23, 2.23, 2.21, 1.72]}, "r²SCAN+rVV10_interfaces": {"bottom": {"outermost_cations_to_the_electrode's_first_plane_A": 2.41, "outermost_non-metals'_heights_beyond_those_cations_A": {"N": [-0.12, 0.33, 0.34, 0.39, 0.46, 0.51, 0.76, 0.81, 0.81]}, "contacts_from_the_film_to_the_electrode": [{"pair": "N–Ta", "per_nm2": 9.6, "shortest_and_mean_A": [2.03, 2.09]}, {"pair": "Al–Ta", "per_nm2": 15.7, "shortest_and_mean_A": [2.93, 3.17]}, {"pair": "Sc–Ta", "per_nm2": 12.1, "shortest_and_mean_A": [3.05, 3.34]}], "how_its_atoms_are_counted": "Some like atoms of neighbouring planes overlap in height. ", "Bader_charge_of_the_electrode's_nearer_half_e_per_nm2": 3.58, "outermost_non-metals'_mean_Bader_charges_e": {"N": -2.1}, "search": "PET-MAD relaxed 192 structures, and DFT tried 4. In J/m² over the chosen one they had 0.10, 0.04, 0.00, 0.15 in r²SCAN+rVV10, roughly, and -0.06, -0.02, 0.00, 0.01 on PET-MAD."}, "top": {"outermost_cations_to_the_electrode's_first_plane_A": 2.01, "that_plane's_buckling_A": 0.37, "outermost_non-metals'_heights_beyond_those_cations_A": {"N": [-0.69, -0.67, -0.64, -0.58, -0.57, -0.4, -0.37, -0.09, 1.83]}, "contacts_from_the_film_to_the_electrode": [{"pair": "N–Ta", "per_nm2": 8.4, "shortest_and_mean_A": [2.1, 2.25]}, {"pair": "Al–Ta", "per_nm2": 20.5, "shortest_and_mean_A": [2.64, 3.01]}, {"pair": "Sc–Ta", "per_nm2": 18.1, "shortest_and_mean_A": [2.68, 3.49]}], "this_face_has_reacted": "The electrode took 1 of the film's N in each cell, against 9 of its cations in a plane.", "how_its_atoms_are_counted": "Some like atoms of neighbouring planes overlap in height. ", "Bader_charge_of_the_electrode's_nearer_half_e_per_nm2": 0.49, "outermost_non-metals'_mean_Bader_charges_e": {"N": -2.19}, "search": "PET-MAD relaxed 192 structures, and DFT tried 4. In J/m² over the chosen one they had 0.06, 0.13, 0.20, 0.00 in r²SCAN+rVV10, roughly, and -0.06, -0.04, -0.01, 0.00 on PET-MAD."}}, "r²SCAN+rVV10_structure": {"formula": "Al48N72Sc24Ta36", "cell_A": [[0.0, 9.81, 0.0], [-8.455, 4.905, 0.0], [1.995, -4.452, 28.499]], "only_these_atoms_are_printed": "those from 0.7 Å inside the outermost cations' planes to 3.7 Å outside", "atoms_x_y_z_A": "Ta -6.62 11.10 -3.66; Ta -3.89 5.95 -2.93; Ta -0.91 0.77 -2.89; Ta -6.03 8.11 -2.68; Ta -0.61 7.66 -2.50; Ta -4.34 2.74 -2.43; Ta -0.36 4.80 -2.41; Ta -6.68 4.13 -2.41; Ta -3.91 9.81 -2.37; N -1.00 1.35 -0.81; N -3.83 6.26 -0.81; N -6.62 7.69 -0.76; N -1.04 7.58 -0.51; N -3.86 2.78 -0.46; N -0.70 4.51 -0.39; N -3.60 9.47 -0.34; N -6.48 4.52 -0.33; Sc -2.81 4.54 -0.14; Al -5.61 6.20 -0.12; Al -8.39 7.67 -0.11; Al -2.85 7.73 -0.07; Al -2.74 11.15 0.00; Sc -0.11 9.41 0.01; Sc -5.73 9.48 0.05; N -6.65 11.20 0.12; Al -5.64 12.70 0.19; Al -8.44 11.10 0.19; N -8.37 11.22 16.65; N -8.38 7.72 16.67; N -2.74 11.24 16.71; Sc -1.07 4.58 16.74; N -2.71 7.60 16.76; N -5.71 9.44 16.77; N -5.55 6.37 16.95; N -5.47 12.51 16.97; Al -3.54 3.08 17.21; N -0.22 9.48 17.26; Al -6.62 7.90 17.28; Al -6.66 10.95 17.35; Al -3.67 6.10 17.39; Al -1.01 1.49 17.44; Sc -3.66 9.45 17.50; Al -1.01 7.54 17.57; Sc -6.46 4.56 17.61; N -6.86 8.04 19.18; Ta -5.12 12.15 19.19; Ta -0.33 4.19 19.29; Ta -0.57 9.45 19.39; Ta -5.05 6.98 19.56; Ta -3.48 4.56 19.79; Ta -2.13 2.05 19.99; Ta -7.71 11.89 20.02; Ta -6.22 9.58 20.44; Ta -7.77 6.80 20.69; Ta -3.41 9.34 20.70; Ta -2.02 6.81 20.75; Ta -6.20 4.43 20.90"}}, "notes_on_the_results": {"doubts": ["In this stack, the bottom electrode's planes 1, 2, 4 and 5, counted from the film, rearranged, with atoms up to 1.2 Å (rms) from its crystal's sites.", "In this stack, the top electrode's planes 2 and 5, counted from the film, rearranged, with atoms up to 0.4 Å (rms) from its crystal's sites.", "In this stack, the top face reacted in the search and isn't abrupt, as the electrode took 1 of the film's N in each cell, against 9 of its cations in a plane."]}, "run_times": ["r²SCAN+rVV10 relaxation of the film's bulk crystal in VASP (12 atoms): 1,844 s on 32 vCPUs (AMD EPYC).", "r²SCAN+rVV10, PBEsol, LDA, RPBE, TASK band edges of the film's bulk crystal in VASP (12 atoms): 82 s on 32 vCPUs (Intel Xeon).", "HSE06 band edges of the film's bulk crystal in VASP (12 atoms): 927 s on 32 vCPUs (AMD EPYC).", "r²SCAN+rVV10 Berry phases and PBEsol optical permittivity of the film's bulk crystal in VASP (12 atoms): 672 s on 32 vCPUs (AMD EPYC).", "r²SCAN+rVV10 relaxation of an electrode's bulk crystal in VASP (2 atoms): 173 s on 16 vCPUs (AMD EPYC).", "search for an interface's structure with the learned potential PET-MAD, 2 runs (108 atoms): 505 to 552 s each on 32 vCPUs (AMD EPYC, Intel Xeon).", "first relaxation of a capacitor with the learned potential PET-MAD, 8 runs (144 to 180 atoms): 17 to 22 s each on 8 vCPUs (AMD EPYC).", "r²SCAN+rVV10 relaxation of a capacitor in VASP, with steps from PET-MAD, 11 runs (144 to 180 atoms): 1,313 to 8,467 s each on 32 vCPUs (AMD EPYC, Intel Xeon).", "r²SCAN+rVV10 single point of a capacitor in VASP, with Bader charges by critic2 (180 atoms): 1,800 s on 32 vCPUs (AMD EPYC).", "PBEsol, LDA, RPBE single points of a capacitor in VASP (180 atoms): 1,562 s on 32 vCPUs (AMD EPYC).", "PBEsol single point of a capacitor in VASP (180 atoms): 1,785 s on 32 vCPUs (AMD EPYC).", "r²SCAN+rVV10 single point of a capacitor with spin in VASP (180 atoms): 2,656 s on 32 vCPUs (AMD EPYC).", "TASK single point of a capacitor in VASP (180 atoms): 1,266 s on 32 vCPUs (AMD EPYC).", "r²SCAN+rVV10 band edges and Berry phase of a crystal that repeats the film's middle in VASP (12 atoms): 76 s on 32 vCPUs (AMD EPYC)."]}